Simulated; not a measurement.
{"formula": "La2Ir3PtGa4", "space_group": "P-4m2", "property": "electric field gradients and quadrupole couplings", "method": {"name": "r²SCAN", "program": "dft", "known_error": "These runs use's own PAW data, which differ from the ground state's."}, "notes": ["The gradients are for atoms at rest. Vzz is the tensor's principal value of largest size. A coupling is the size of eQVzz/h, for the isotope's tabulated quadrupole moment Q (Stone, IAEA, INDC(NDS)-0833, 2021). A site's number counts its element's sites in the structure's order.", "Spin–orbit coupling is left out, which can move the gradients at and beside Ir and Pt. In our tests it moved some heavy elements' by next to nothing, and Bi's in Bi₂Se₃ by over half.", "We haven't compared a gradient at Pt with measurement, so the known error doesn't cover it."], "caution": "Some of these results are doubtful; see the notes after them.", "structure": {"cell": {"a": 4.263, "c": 10.453}, "sites": [["La", "2g", 0, 0.5, 0.2492], ["Ir", "1a", 0, 0, 0], ["Ir", "2g", 0, 0.5, 0.6318], ["Pt", "1b", 0.5, 0.5, 0], ["Ga", "1c", 0.5, 0.5, 0.5], ["Ga", "1d", 0, 0, 0.5], ["Ga", "2g", 0, 0.5, 0.8719]], "relaxed_in": "r²SCAN", "starting_structure": "a calculated one from the Alexandria database"}, "values": {"sites": {"La": {"Vzz_1e21_V_per_m2": 3.55, "asymmetry": 0.31, "isotope": "139La", "quadrupole_coupling_size_MHz": 17.7, "highest_NQR_line_MHz": 3.75}, "Ir1": {"Vzz_1e21_V_per_m2": 12.8, "asymmetry": 0.0, "Vzz_axis": "along c", "isotope": "191Ir", "quadrupole_coupling_size_MHz": 252, "highest_NQR_line_MHz": 126}, "Ir2": {"Vzz_1e21_V_per_m2": -15.8, "asymmetry": 0.0, "Vzz_axis": "along c (towards a neighbouring Ga)", "isotope": "191Ir", "quadrupole_coupling_size_MHz": 312, "highest_NQR_line_MHz": 156}, "Pt": {"Vzz_1e21_V_per_m2": 19.2, "asymmetry": 0.0}, "Ga1": {"Vzz_1e21_V_per_m2": -2.16, "asymmetry": 0.0, "isotope": "69Ga", "quadrupole_coupling_size_MHz": 8.93, "highest_NQR_line_MHz": 4.47}, "Ga2": {"Vzz_1e21_V_per_m2": -2.14, "asymmetry": 0.0, "isotope": "69Ga", "quadrupole_coupling_size_MHz": 8.86, "highest_NQR_line_MHz": 4.43}, "Ga3": {"Vzz_1e21_V_per_m2": -4.9, "asymmetry": 0.55, "isotope": "69Ga", "quadrupole_coupling_size_MHz": 20.2, "highest_NQR_line_MHz": 10.6}}}, "ground_state": {"method": "r²SCAN", "program": "dft", "energy_above_hull_meV_per_atom": 29, "magnetic_order": "none"}, "notes_on_the_results": {"notes": ["By Löwdin's projections in the DFT code, Ir1's d orbitals hold 8.09 electrons, and dxy + dx²−y² − (dxz + dyz)/2 − dz² is −0.15, with z along the axis of Vzz; Ir2's d orbitals hold 8.17 electrons, and dxy + dx²−y² − (dxz + dyz)/2 − dz² is +0.02, with z along the axis of Vzz. These counts move charge from anions to cations, so they compare only between sites with like neighbours, and to about 0.03 electron. A positive imbalance makes Vzz more positive, but uneven p orbitals, which aren't counted, often outweigh it.", "The gradient at Pt is what is left of large parts that cancel.", "The gradient at Ir1 and Ir2 is less sure than the known error says.", "At La, Pt, Ga1, Ga2 and Ga3, a coarser mesh of k-points may change the gradient by up to a quarter, or by 0.04 × 10²¹ V/m² where it is small."]}, "run_times": {"this_property": ["r²SCAN single point with electric field gradients (10 atoms, 2,250 k-points): 5.6 min on 4 vCPUs (Intel Xeon).", "r²SCAN single point with electric field gradients on a coarser k-mesh as a check (10 atoms, 968 k-points): 74 s on 4 vCPUs (Intel Xeon).", "r²SCAN single point (10 atoms, 486 k-points): 45 s on 4 vCPUs (AMD EPYC).", "Together these used 30 vCPU-minutes."]}}